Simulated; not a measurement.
{"formula": "BaCu2F8", "space_group": "I422", "property": "effective masses", "method": {"name": "r²SCAN without spin–orbit coupling or phonons, as the bare bands' conductivity masses, averaged over each edge's carriers at 300 K", "program": "The DFT code and BoltzTraP2 26.3.1"}, "notes": ["A carrier's mass is the harmonic mean over directions.", "The distance to the next band is the least at one k-point, among the states within 0.1 eV of the edge.", "Values are capped at 50 mₑ. A heavier mass is only rough, and the interpolation's noise can make it far too light.", "Coordinates of k are in the reciprocal axes of the conventional cell.", "The remaining notes are on the crystal's structure and ground state.", "In our tests on oxides and fluorides of Cu or Ag that is beyond divalent, the gap in r²SCAN was typically 45 to 65% narrower than HSE06's, which may itself be too wide."], "caution": "Some of these results are doubtful; see the notes after them.", "values": {"electron_mass_mₑ": 13, "electron_masses_by_direction_mₑ": {"in the ab plane": 22, "along c": 7.5}, "electron_density_of_states_mass_mₑ": 16, "effective_density_of_conduction_states_at_300_K_per_cm3": 1.6e+21, "conduction_bottom_at": "zone-boundary point k = (0.5, 0.5, 0)", "distance_to_the_next_conduction_band_eV": 0.0, "hole_mass_mₑ": 13, "hole_masses_by_direction_mₑ": {"in the ab plane": 8.8, "along c": "over 50"}, "hole_density_of_states_mass_mₑ": 13, "effective_density_of_valence_states_at_300_K_per_cm3": 1.1e+21, "valence_top_at": "zone-boundary point k = (0, 0, 1)", "distance_to_the_next_valence_band_eV": 0.0}, "structure": {"cell": {"a": 5.521, "c": 11.716}, "sites": [["Ba", "2a", 0, 0, 0], ["Cu", "4d", 0, 0.5, 0.25], ["F", "16k", 0.1582, 0.3388, 0.855]], "relaxed_in": "r²SCAN", "starting_structure": "a calculated one, made by putting other elements into a structure from the Materials Project or the Crystallography Open Database and relaxing it with the learned potential PET-OMat"}, "ground_state": {"method": "r²SCAN", "program": "dft", "energy_above_hull_meV_per_atom": 90, "magnetic_order": "none"}, "notes_on_the_results": {"notes": ["Holes, whose edge lies at the zone-boundary point k = (0, 0, 1): 8.85 mₑ in the ab plane and 100 along c, with a harmonic mean of 12.7. Their density-of-states mass, with all bands and valleys, is 12.7 mₑ. At the edge's own wavevector, the next band lies 0.13 eV lower. Among the states within 0.1 eV of the edge, that vertical distance falls to zero.", "The gap of these bands, 1.95 eV, is well under HSE06's with spin–orbit coupling, 4.06, but HSE06 can overstate the gaps of such compounds, so either may be the nearer.", "The remaining notes are on the crystal's structure and ground state.", "Another structure of this formula, one built by analogy with a form of BaAu₂F₈, in space group I-4, lies 27 meV per atom below the crystal."], "on_the_method": {"known_error": "We have no test on bands as narrow as its electrons' and holes', whose masses depend strongly on the functional, and whose real carriers often hop as small polarons."}}, "run_times": {"this_property": ["r²SCAN single point with band energies, 2 runs (11 atoms, 75 k-points): 8 s (bands at 8 k-points) and 11 s (bands at 38 k-points) on 4 vCPUs (AMD EPYC).", "r²SCAN single point with band energies, 3 runs (11 atoms, 75 k-points): from 14 s to 21 s (both of those: bands at 320 k-points) on 16 vCPUs (AMD EPYC), summing to 50 s.", "BoltzTraP2, band interpolation and Boltzmann transport (11 atoms, 8 bands, 192 irreducible k-points): 6 s on 4 vCPUs (AMD EPYC).", "Together these used 15 vCPU-minutes."]}}